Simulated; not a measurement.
{"formula": "Pt2Si", "space_group": "I4/mmm", "property": "relaxed structure and ground state", "method": {"name": "optB86b-vdW", "program": "VASP 6.6.1", "in_general": "The crystal is relaxed with density functional theory in VASP, a plane-wave PAW code, using optB86b-vdW, a nonlocal van der Waals functional, with spin. DFT starts from a learned potential's guess (PET-MAD or PET-OMat) where that lies near the starting structure, and from the starting structure too where the guess goes far. A few collinear magnetic orders are tried wherever a moment survives, and the relaxation keeps the starting symmetry unless such an order lowers it. All this is at 0 K, for perfectly ordered crystals, without zero-point energy, spin–orbit coupling or a Hubbard U. VASP gives the energies, forces and stresses, and our own optimiser moves the atoms and the cell, with the stress corrected for the finite cutoff."}, "structure": {"cell": {"a": 3.954, "c": 5.985}, "sites": [["Pt", "4d", 0, 0.5, 0.25], ["Si", "2a", 0, 0, 0]], "relaxed_in": "optB86b-vdW", "starting_structure": "a measured one from the Crystallography Open Database", "before_relaxation": {"space_group": "I4/mmm", "cell": {"a": 3.948, "c": 5.963}, "sites": [["Pt", "4d", 0, 0.5, 0.25], ["Si", "2a", 0, 0, 0]]}}, "values": {"volume_Å3_per_atom": 15.6, "density_g_per_cm3": 14.84, "formation_energy_eV_per_atom": -0.673, "band_gap_eV": 0.0, "magnetic_order": "none"}, "measured": ["Measured at an unlisted temperature: a = 3.948 Å and c = 5.963 Å (Zeitschrift für Metallkunde 69, 524, 1978; COD 1539010). The relaxed volume is 0.7% larger."], "notes_on_the_results": {"notes": ["Relaxed Pt₂Si: space group I4/mmm, 3 atoms in the primitive cell, 15.60 Å³ per atom, 14.84 g/cm³", "Neighbours: Pt has 4 Si at 2.48 Å and 6 Pt (4 at 2.80 and 2 at 2.99 Å). Si has 8 Pt at 2.48 Å [cube]. The shortest Si–Si distance is 3.95 Å.", "Formation energy: −0.673 eV per atom, from fcc Pt (space group Fm-3m) and Si (space group Fd-3m).", "Magnetism: no moments. No lower state came from starting with parallel spins.", "Band gap (optB86b-vdW): none, so it is a metal. The density of states at the Fermi level, averaged over about 0.1 eV, is 0.25 per eV per atom."]}, "run_times": {"this_calculation": ["VASP, optB86b-vdW single point, 3 runs (3 atoms, light settings): from 21 s (8×8×8 k-mesh, spin-polarised) to 32 s (8×8×8 k-mesh) on 16 vCPUs (AMD EPYC), summing to 78 s.", "The learned potential PET-OMat, finite-difference Hessian to precondition DFT's relaxation, 2 runs (3 atoms): 7 to 10 s each on 4 vCPUs.", "VASP, optB86b-vdW relaxation, 2 runs (3 atoms): 69 s (432 k-points, 5 steps) and 92 s (2,400 k-points, 3 steps) on 16 vCPUs (AMD EPYC).", "VASP, optB86b-vdW single point with band energies (3 atoms, 10×10×10 k-mesh, bands at 215 k-points): 43 s on 16 vCPUs (AMD EPYC).", "Together these used 76 vCPU-minutes."]}}